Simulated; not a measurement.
{"formula": "Ba12V4O19", "space_group": "C2/m", "property": "electric field gradients and quadrupole couplings", "method": {"name": "r²SCAN+U (U = 1 eV on V)", "program": "dft", "known_error": "In our tests on 74 crystals, none a known magnet or with a U, 83 quadrupole couplings lay typically 10% from the measured ones, but small ones can be far off, and in four salts with nearly degenerate d orbitals Fe's Mössbauer splittings were mostly 1.6 to 3 times too large."}, "notes": ["The gradients are for atoms at rest. Vzz is the tensor's principal value of largest size. A coupling is the size of eQVzz/h, for the isotope's tabulated quadrupole moment Q (Stone, IAEA, INDC(NDS)-0833, 2021). A site's number counts its element's sites in the structure's order.", "The gradients are those of the magnetic state, whose order, uneven filling of the orbitals or slight distortion can give a site a gradient or an asymmetry that the structure's symmetry forbids. Where it makes a site's atoms differ, the largest is given. An NQR line leaves out the hyperfine field of that order, which would split it.", "The remaining notes are on the crystal's structure and ground state.", "r²SCAN+U can choose the wrong magnetic order, or give one to a crystal that really has none.", "A U can give moments to a compound with one d electron that really has none, as it does the metal SrVO₃, and VO₂, whose ions really pair."], "caution": "Some of these results are doubtful; see the notes after them.", "values": {"sites": {"Ba1": {"Vzz_1e21_V_per_m2": -4.37, "asymmetry": 0.82, "isotope": "137Ba", "quadrupole_coupling_size_MHz": 24.9, "highest_NQR_line_MHz": 13.8}, "Ba2": {"Vzz_1e21_V_per_m2": -1.96, "asymmetry": 0.43, "isotope": "137Ba", "quadrupole_coupling_size_MHz": 11.2, "highest_NQR_line_MHz": 5.76}, "Ba3": {"Vzz_1e21_V_per_m2": -13.2, "asymmetry": 0.07, "isotope": "137Ba", "quadrupole_coupling_size_MHz": 75.3, "highest_NQR_line_MHz": 37.7}, "Ba4": {"Vzz_1e21_V_per_m2": -5.2, "asymmetry": 0.87, "isotope": "137Ba", "quadrupole_coupling_size_MHz": 29.7, "highest_NQR_line_MHz": 16.6}, "Ba5": {"Vzz_1e21_V_per_m2": -14.8, "asymmetry": 0.02, "isotope": "137Ba", "quadrupole_coupling_size_MHz": 84.5, "highest_NQR_line_MHz": 42.3}, "Ba6": {"Vzz_1e21_V_per_m2": -6.31, "asymmetry": 0.9, "isotope": "137Ba", "quadrupole_coupling_size_MHz": 36.0, "highest_NQR_line_MHz": 20.3}, "V": {"Vzz_1e21_V_per_m2": 3.63, "asymmetry": 0.08, "Vzz_axis": "along b", "isotope": "51V", "quadrupole_coupling_size_MHz": 4.56, "highest_NQR_line_MHz": 0.976}, "O1": {"Vzz_1e21_V_per_m2": 2.61, "asymmetry": 0.1, "isotope": "17O", "quadrupole_coupling_size_MHz": 1.61, "highest_NQR_line_MHz": 0.483}, "O2": {"Vzz_1e21_V_per_m2": 2.85, "asymmetry": 0.27, "isotope": "17O", "quadrupole_coupling_size_MHz": 1.76, "highest_NQR_line_MHz": 0.522}, "O3": {"Vzz_1e21_V_per_m2": 2.07, "asymmetry": 0.32, "isotope": "17O", "quadrupole_coupling_size_MHz": 1.28, "highest_NQR_line_MHz": 0.378}, "O4": {"Vzz_1e21_V_per_m2": -0.97, "asymmetry": 0.72, "isotope": "17O", "quadrupole_coupling_size_MHz": 0.601, "highest_NQR_line_MHz": 0.166}, "O5": {"Vzz_1e21_V_per_m2": 0.74, "asymmetry": 0.93, "isotope": "17O", "quadrupole_coupling_size_MHz": 0.456, "highest_NQR_line_MHz": 0.122}, "O6": {"Vzz_1e21_V_per_m2": -0.75, "asymmetry": 0.77, "isotope": "17O", "quadrupole_coupling_size_MHz": 0.467, "highest_NQR_line_MHz": 0.128}, "O7": {"Vzz_1e21_V_per_m2": 0.87, "asymmetry": 0.99, "isotope": "17O", "quadrupole_coupling_size_MHz": 0.538, "highest_NQR_line_MHz": 0.143}}}, "structure": {"cell": {"a": 10.255, "b": 11.913, "c": 10.276, "beta": 90.01}, "sites": [["Ba", "4g", 0, 0.2448, 0], ["Ba", "4h", 0, 0.2386, 0.5], ["Ba", "4i", 0.0743, 0, 0.7534], ["Ba", "4i", 0.2428, 0, 0.4269], ["Ba", "4i", 0.2484, 0, 0.0728], ["Ba", "4i", 0.4283, 0, 0.7607], ["V", "8j", 0.2491, 0.2499, 0.2529], ["O", "2a", 0, 0, 0], ["O", "2b", 0, 0.5, 0], ["O", "2c", 0, 0, 0.5], ["O", "8j", 0.1125, 0.1532, 0.2507], ["O", "8j", 0.1135, 0.3456, 0.7379], ["O", "8j", 0.242, 0.3481, 0.3877], ["O", "8j", 0.2507, 0.3435, 0.1137]], "relaxed_in": "r²SCAN+U (U = 1 eV on V)", "starting_structure": "a calculated one from the Materials Project"}, "ground_state": {"method": "r²SCAN+U", "program": "dft", "energy_above_hull_meV_per_atom": 27, "magnetic_order": "ferromagnetic", "kind_of_order_is_decided_in_this_method": false}, "notes_on_the_results": {"notes": ["Among the atoms of V, Vzz lies along 2 different directions.", "By Löwdin's projections, V's d orbitals hold 3.35 electrons, and dxy + dx²−y² − (dxz + dyz)/2 − dz² is +0.42, with z along the axis of Vzz. These counts move charge from anions to cations, so they compare only between sites with like neighbours, and to about 0.03 electron. A positive imbalance makes Vzz more positive, but uneven p orbitals, which aren't counted, often outweigh it.", "At Ba1, Ba2, Ba3, Ba4, Ba5, Ba6, O1, O2, O3, O4, O5, O6 and O7, a coarser mesh of k-points may change the gradient by up to a quarter, or by 0.04 × 10²¹ V/m² where it is small.", "Where the asymmetry is near 1, Vzz's sign and axis say little.", "The remaining notes are on the crystal's structure and ground state.", "The lowest calculated mixture of competing phases rests on the fitted energy of V, with which that metal's compounds are usually off by 0.1 eV for each of its atoms, and seldom by over 0.3. Alloys and other metal-rich compounds of V are left out in r²SCAN+U, and one of them might lower the mixture.", "The magnetic order is undecided, since the lowest states are too close to rank with confidence.", "The electrons with a U may settle in several states, and this is the lowest that a search found in this cell.", "The ground state's Fermi level lies about 0.2 eV below a gap of about 0.3 eV, with 3 holes between them for every 35 atoms.", "The crystal comes out as a metal with its U, which suits insulators: a U favours moments, and an order of charges or orbitals that would open a gap can be missed."]}, "run_times": {"this_property": ["r²SCAN+U single point with electric field gradients, 2 runs (35 atoms, spin-polarised): 97 s (96 k-points) and 2.4 min (192 k-points) on 16 vCPUs (AMD EPYC).", "r²SCAN+U single point (35 atoms, 192 k-points, spin-polarised): 3.7 min on 16 vCPUs (AMD EPYC).", "Together these used 2.1 vCPU-hours."]}}